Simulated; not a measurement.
{"formula": "CaYRh2Ga", "space_group": "Imm2", "property": "relaxed structure and formation energy", "method": {"name": "r²SCAN", "program": "dft", "known_error": "On alloys and other crystals with few anions or none in our tests, it missed measured formation enthalpies by 0.05 eV per atom and volumes by 1.5% on average. Its competing phases and elements may have used any of our builds. Put on one zero, their energies agreed within 0.13 meV per atom in nine of ten, but about one magnetic run in fifty ended in another state."}, "notes": ["A learned potential took the relaxation's first steps, and DFT finished it. No distortion of lower symmetry was looked for, except any that an order of spins or orbitals brings, so the crystal may be unstable against one.", "The hull is built from a list of measured and predicted phases of these elements, in the same method. Most of those were relaxed by a learned potential and then loosely by DFT, which in a few left the potential's cell as it was.", "In our tests the cohesive energies of 22 transition metals missed by 0.4 eV per atom on average, and a compound carries its elements' errors in proportion.", "The states at the Fermi level are averaged over about 0.1 eV.", "The formation energy is relative to fcc Ca, hcp Y (ferromagnetic in r²SCAN, unlike the real metal; the moments lower that metal by about 40 meV per Y atom), fcc Rh and α-Ga.", "Our list of phases has no other structure of this formula, so none was compared."], "structure": {"cell": {"a": 4.026, "b": 5.831, "c": 8.553}, "sites": [["Ca", "2a", 0, 0, 0], ["Y", "2a", 0, 0, 0.3978], ["Rh", "4d", 0, 0.2568, 0.7052], ["Ga", "2b", 0, 0.5, 0.2007]], "relaxed_in": "r²SCAN", "before_relaxation": {"source": "a calculated one from the Open Quantum Materials Database", "space_group": "Imm2", "cell": {"a": 4.058, "b": 5.867, "c": 8.607}, "sites": [["Ca", "2a", 0, 0, 0], ["Y", "2a", 0, 0, 0.3991], ["Rh", "4d", 0, 0.2587, 0.7048], ["Ga", "2b", 0, 0.5, 0.2021]]}}, "values": {"formation_energy_eV_per_atom": -0.792, "energy_above_hull_meV_per_atom": 16, "cohesive_energy_eV_per_atom": 4.78, "band_gap_eV": 0.0, "states_at_fermi_level_per_eV_per_atom": 0.48, "unenhanced_sommerfeld_coefficient_mJ_per_K2_per_mol_of_atoms": 1.13, "density_g_per_cm3": 6.69, "volume_Å3_per_atom": 20.08, "magnetic_order": "none", "dimensions_of_bonding": 3, "is_polar": true, "nearest_neighbours_Å": {"Rh–Ga": 2.51, "Ca–Rh": 2.93, "Y–Rh": 2.96}, "neighbours": {"Ca": "6 Rh (2 at 2.93 and 4 at 3.02 Å), 4 Ga (2 at 3.26 and 2 at 3.38 Å) and 5 Y (1 at 3.40 and 4 at 3.65 Å)", "Y": "6 Rh (4 at 2.96 and 2 at 3.03 Å), 4 Ga (2 at 3.28 and 2 at 3.37 Å) and 5 Ca (1 at 3.40 and 4 at 3.65 Å)", "Rh": "2 Ga at 2.51 Å (107° apart), 2 Rh at 2.84 and 2.99 Å, 3 Ca (1 at 2.93 and 2 at 3.02 Å) and 3 Y (2 at 2.96 and 1 at 3.03 Å)", "Ga": "4 Rh at 2.51 Å, 4 Ca (2 at 3.26 and 2 at 3.38 Å) and 4 Y (2 at 3.28 and 2 at 3.37 Å) [distorted icosahedron]"}, "lowest_mixture_of_other_formulas": [{"formula": "CaRhGa", "space_group": "P4/nmm", "share_of_atoms": 0.6, "formation_energy_eV_per_atom": -0.764, "structure_is_from": "Alexandria"}, {"formula": "YRh", "space_group": "Pm-3m", "share_of_atoms": 0.4, "formation_energy_eV_per_atom": -0.874, "structure_is_from": "the Materials Project"}], "energy_above_that_mixture_meV_per_atom": 16}, "notes_on_the_results": {"notes": ["No lower state came from starting with parallel spins."]}, "run_times": {"relaxation_and_ground_state": ["The learned potential PET-MAD, first guess at the structure, which DFT may not use (5 atoms): 13 s on 4 vCPUs (AMD EPYC).", "r²SCAN single point, 5 runs (5 atoms): from 9 s (288 k-points, light settings) to 17 s (864 k-points) on 4 vCPUs (AMD EPYC), summing to 67 s.", "r²SCAN relaxation, 2 runs (5 atoms): 13 s (864 k-points, 4 steps) and 14 s (576 k-points, 6 steps) on 16 vCPUs (AMD EPYC).", "r²SCAN single point with band energies (5 atoms, 576 k-points, bands at 331 k-points): 25 s on 4 vCPUs (AMD EPYC).", "Together these used 14 vCPU-minutes."]}}